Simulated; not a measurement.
{"formula": "MnIn(BF4)2", "space_group": "P-3m1", "property": "band gap and magnetic moments under pressure", "method": {"name": "r²SCAN+U (U = 1.7 eV on Mn), from cells of slightly less and more volume with the shape and atoms relaxed, at 0 K", "program": "dft", "known_error": "In our tests of r²SCAN on nine mostly stiff crystals without moments, the gap's dE/d ln V was on average 1.0 eV from the measured one and its dE/dP 7 meV per GPa, though a soft crystal's error per GPa can be many times that, and those tests say nothing of a magnet's slopes."}, "notes": ["The remaining notes are on the crystal's structure and ground state.", "In our tests on five chlorides and bromides, the gap in r²SCAN with a U was up to 1.5 eV too narrow. We have tested no fluoride, whose gap may be several eV too narrow.", "r²SCAN+U can choose the wrong magnetic order, or give one to a crystal that really has none."], "caution": "Some of these results are doubtful; see the notes after them.", "values": {"gap_slope_with_pressure_meV_per_GPa": null, "gap_slope_with_log_volume_eV": null, "least_direct_gap_slope_with_log_volume_eV": null, "log_moment_slope_with_log_volume": null, "hydrostatic_bulk_modulus_GPa": null}, "structure": {"cell": {"a": 5.949, "c": 6.267}, "sites": [["Mn", "1a", 0, 0, 0], ["In", "1b", 0, 0, 0.5], ["B", "2d", "1/3", "2/3", 0.206], ["F", "2d", "1/3", "2/3", 0.426], ["F", "6i", 0.2053, 0.7947, 0.1276]], "relaxed_in": "r²SCAN+U (U = 1.7 eV on Mn)", "starting_structure": "a calculated one from the Alexandria database"}, "ground_state": {"method": "r²SCAN+U", "program": "dft", "energy_above_hull_meV_per_atom": 179, "band_gap_eV": 0.25, "magnetic_order": "antiferromagnetic"}, "notes_on_the_results": {"notes": ["Under pressure the cell has a strain that costs next to nothing, so no slope is given.", "Its elastic constants didn't settle whether the structure is mechanically stable, and these results are for it with its symmetry kept."]}, "run_times": {"this_property": ["r²SCAN+U relaxation in a fixed cell, 5 runs (24 atoms, 100 k-points, spin-polarised): from 20 s (2 steps) to 77 s (9 steps) on 16 vCPUs (AMD EPYC), summing to 4.3 min."]}}